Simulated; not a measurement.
{"film": "amorphous In–Sn–Zn oxide (In:Sn:Zn = 3:1:2)", "defect": "one H in an oxygen vacancy", "series": "Single H atoms in oxygen vacancies in amorphous In–Sn–Zn oxide (In:Sn:Zn = 3:1:2), from site to site", "method": "Plane-wave PAW DFT in our DFT code, at the one k-point (¼, ¼, ¼) and at the film's own fixed lattice. r²SCAN found the structures, with the middle of a smooth cutoff at 330 eV in the searches and then at 540 eV. HSE06, DD-PBE0 and HISS are single points at those structures, at 510 eV. DD-PBE0 has 1/ε∞ = 0.251 of exact exchange, by the film's calculated ε∞, and HISS is a double range-separated hybrid. An even number of electrons was relaxed without spin, and then tested for a lower magnetic state in r²SCAN, but in the hybrids only at saddles with a narrow gap. \"HSE06, relaxed\" is no single point, but has each structure converged again in HSE06. At each charge DFT relaxed starting structures about the site, and for a full shell that stayed there a learned potential proposed more. The lowest form at the site was taken, which needn't be the lowest in the cell. Where hops were searched, it then settled, step by step, into any lower minimum that it reaches with its electrons kept, either over less than 0.2 eV or, if that minimum is no hop away, by a way no higher than its lowest hop. Values are for the settled form unless they say otherwise. Only forms with the H on metal were searched, and a hydroxyl beside trapped electrons may lie lower, as one did by 1.1 eV in r²SCAN in a cell of amorphous SnO₂. Further electrons count as the defect's if a metal within 4.2 Å of the H has a good share of them, so their trap may be a new bond beside it. Some starts at −1 moved metals, an O or the H by 1 to 3 Å to make room for one, and how fast such a form arises is unknown. The learned potential followed up only the first round of those starts, and only where that gave a new or lower form. A formation energy has the Fermi level at the conduction edge, counts O from ½O₂ and H from ½H₂ at rest, and has Kumagai and Oba's correction for a charge's images. A level (q/q′) is the Fermi level at which those charges tie. Levels are counted from the same method's conduction edge in the perfect cell, with its atoms at rest, so a negative one is in the gap and a positive one in the band. That edge is at Γ, from a 2×2×2 mesh. Electrons that spread over more than a quarter of the atoms are the band's, and give no value. Atoms' shares and charges, lengths and harmonic wavenumbers are r²SCAN's. A free energy adds the ideal gas and three modes for each atom that comes or goes, and no other change in the film's vibrations or edges. To see whether the glass itself had relaxed, each full shell's form was undone, with any missing O put back in the best of up to 25 holes. A form one hop away wasn't, and may include such a gain. It's the end of one of the lowest few hops, and others may end lower. A metal counts as bonded to O and to H within 2.65 and 2.45 Å for In, 2.6 and 2.35 Å for Sn and 2.5 and 2.25 Å for Zn. A bond to O is broken or made if it passes that by 0.15 Å on both sides. Coordinates are in Å from the O, the vacant site, the H or the middle of two H.", "film's_making": "The film is modelled by 6 cubic and periodic cells of 145 atoms, with no surface and no hydrogen of their own. They're fully oxidised (In at +3, Sn at +4, Zn at +2), so no cation dopes them, and they have no carriers. A learned potential cooled each from a melt, at 30 K/ps from 1,900 to 700 K, at no pressure. Its cations began mixed at random, and cells so small can't show whether they would separate. r²SCAN relaxed the cells to zero pressure, though a cube keeps a shear stress, mostly of 1 to 2 GPa, and aged them: it put a vacancy (neutral, and +2) or a proton at each O, or a hydride beside each metal atom, relaxed, undid that and relaxed again, and kept forms that were over 0.04 eV lower with no O–O or metal–metal bond. A wider search can still find lower ones. A sputtered or ALD film isn't made so, and its structure may differ.", "known_errors": "A random sample of defects was repeated, across some tens of amorphous oxides of In or Sn with various other cations. At the same structures, 34 r²SCAN levels differed in VASP by 0.03 eV, and 70 formation energies by 0.05 (root mean squares; 2 and 4% of the gap). From each method's conduction edge, 136 levels lay on average 0.53 eV higher in r²SCAN than in the RPA with G₀W₀'s edge, and 0.38 higher in HSE06 (20 and 14% of G₀W₀'s gap). DD-PBE0's and HISS's differed from the RPA's by 2 and 4% of it (root mean squares), though their gaps are 19 and 23% wider. None of those was a one-electron level, or that of a hydroxyl's own search. The following tests are of the same methods in amorphous In–Ga–Zn oxides, and not in this film. At 34 sites r²SCAN's search was repeated with twice the effort and another seed. Of their 60 forms, 49 kept their energy within 0.05 eV. Seven came out lower, by up to 0.4 eV (about 30% of r²SCAN's gap), and four higher, by up to 0.75. Forms in five compositions were relaxed again in cells eight times as large, in r²SCAN at the lower cutoff and with no new search. Some bare vacancies then gave their electrons to the band, and fell by 0.4 to 1.5 eV (30% of r²SCAN's gap or more), so the small cell can hold forms that a film wouldn't. They were all three neutral ones whose filled level lay within 0.3 eV of the conduction edge, three of 13 from there to 0.7, and seven of nine at +1 within 0.6, but none of 13 deeper forms. With electrons kept at the defect, 39 levels moved by 0.05 eV (root mean square; 4% of that gap), and 81 formation energies by 0.06, but 20 others, in which more than five atoms move over 0.5 Å, by 0.18 (15%). Those tests were made before starts that rearrange the film were added at −1. With about twice the starts, that form's energy then stayed within 0.05 eV at 11 of 16 sites, fell at two, by up to 0.7 eV (about half of r²SCAN's gap), and rose at three, by up to 0.5. In cells eight times as large, 20 forms with two electrons trapped beside one H were relaxed again too. Five of the nine whose filled level lay over r²SCAN's conduction edge or within 0.3 eV of it gave them to the band, but none of 11 deeper ones. With their electrons kept, their levels moved by 0.05 eV (root mean square; 3% of r²SCAN's gap).", "lab_check": "Nothing that this method gives for defects in this film has been checked against measurements. Against six measured amorphous oxides with Sn or Mg, HSE06's gaps were on average 31% too narrow, and HISS's and DD-PBE0's 12 and 15% off (root mean squares). What follows is of the same method in oxides of In, Ga and Zn alone. We found no measured thermodynamic level or formation energy of this defect in an amorphous film, so those and their trends with composition are unchecked. In crystalline ZnO, r²SCAN makes H on an O site a shallow donor, as is observed. Five of hydrogen's harmonic wavenumbers in crystalline ZnO and In₂O₃ were 5.3% from measured ones in r²SCAN (root mean square, with the stretches' anharmonicity taken out), which just misses our bar of 5%. This defect's two were 8% low and 5% high. HSE06's gap of amorphous InGaZnO₄ is 21% under measured ones, and DD-PBE0's and HISS's are 8 to 9% over.", "cell": {"atoms": "In30 Sn10 Zn20 O85", "side_Å": 12.29, "film's_density_g/cm³": 6.55}, "site": "cell 5, site 93 (In2Zn2), an O that was chosen at random, apart from its cell's others, but its defect then led to a lower form of the cell, in which it needn't be a typical one", "that_O_in_the_perfect_film": {"its_metals_(and_how_many_O_each_has)": "Zn at 1.94 Å (5 O), Zn at 2.11 Å (5 O), In at 2.12 Å (6 O), In at 2.16 Å (5 O)", "Bader_charge_e": -1.27, "electron's_potential_energy_over_the_mean_at_O_eV": -0.05, "atoms_within_3.5_Å_xyz": "O 0.00 0.00 0.00; Zn -1.66 -0.90 -0.44; Zn -0.15 2.08 -0.31; In 1.74 0.01 -1.20; In 0.99 -0.91 1.69; O -2.51 1.07 -0.45; O 1.89 2.07 -0.57; O 0.48 2.01 1.99; O 2.78 -0.09 0.76; O 1.40 -2.20 -1.39; O -1.27 -2.75 0.44; O -0.63 -0.76 2.98; O 0.73 0.02 -3.20; O -1.76 -1.07 -2.70; O -0.81 2.57 -2.22"}, "cell's_gap_eV": {"r²SCAN": 1.07, "HSE06": 2.13, "DD-PBE0": 2.83, "HISS": 3.05, "HSE06, relaxed": 2.17}, "calculated_static_permittivity_in_the_correction": 14.7, "charges": [{"charge": "+1", "starting_structures": "30, of which 1 went to another place or bonding", "hydrogen_is": "H on metal", "hydrogen": [{"nearest_O_Å": 2.566, "its_metals": "Zn at 1.89 Å (4 O), In at 1.96 Å (5 O), In at 2.07 Å (4 O)", "Bader_charge_e": -0.48}], "from_the_chosen_site_Å": 0.36, "film's_change": {"furthest_move": "O by 0.84 Å", "move_over_0.5_Å": "2 O and 1 Zn", "bonds_broken": "2 In–O and 1 Zn–O", "bonds_made": "1 Zn–O"}, "atoms_within_3.5_Å_xyz": "H 0.00 0.00 0.00; Zn -1.82 -0.42 0.26; In 1.58 0.30 -1.13; In 0.87 -0.57 1.78; O -1.15 -0.28 2.27; O 1.27 -1.88 -1.33; O -2.11 1.53 -0.39; Zn -0.32 2.60 -0.43; O 2.61 0.25 0.84; O -1.39 -2.45 0.54; O 1.68 2.35 -0.57; O 0.32 2.32 1.93; O 0.56 0.36 -3.09; In 0.09 -3.41 -0.49; O 1.52 -2.52 1.82", "H's_wavenumbers_cm⁻¹": [1309, 895, 682], "formation_energy_eV": {"r²SCAN": 2.65, "HSE06": 2.59, "DD-PBE0": 2.9, "HISS": 3.24, "HSE06, relaxed": 2.61}, "of_which_the_images'_correction_in_r²SCAN_eV": 0.09, "to_add_for_a_free_energy_eV": {"for its O, against 0.2 bar of O₂": {"100 °C": -0.39}, "for its H, against 0.05 bar of H₂": {"100 °C": 0.29}, "note": "Those two gases can't be in equilibrium together. In H₂, water sets a far lower potential for O, which wasn't calculated."}}, {"charge": "0", "starting_structures": "4, of which 4 gave electrons to the conduction band", "no_form": "r²SCAN found none here, and the hybrids weren't tried."}, {"charge": "−1", "starting_structures": "74, of which 57 gave electrons to the conduction band, 3 trapped their charge elsewhere in the film and 1 went to another place or bonding", "hydrogen_is": "H on metal", "hydrogen": [{"nearest_O_Å": 2.544, "its_metals": "Zn at 1.71 Å (3 O), In at 1.89 Å (5 O)", "Bader_charge_e": -0.46}], "trapped_electrons": {"of_the_highest_filled_level": "In with 4 O has 14% (and gains 0.49 e), In with 5 O has 12% (and gains 0.40 e), Zn with 3 O has 7% (and gains 0.24 e)", "closest_of_those_metals": "In–In at 2.90 Å, against 3.12 in the perfect film"}, "from_the_chosen_site_Å": 2.79, "film's_change": {"furthest_move": "O by 0.87 Å", "move_over_0.5_Å": "2 O, 1 Zn and 1 In", "bonds_broken": "2 In–O and 1 Zn–O", "bonds_made": "1 In–O"}, "atoms_within_3.5_Å_xyz": "H 0.00 0.00 0.00; Zn 0.58 -0.74 -1.43; In 1.04 0.87 1.32; O 0.36 1.17 -2.23; O 1.84 -1.11 1.50; O -0.82 1.18 2.33; O -1.21 -2.58 0.71; O -1.11 -1.65 -2.17; Zn 0.39 -2.37 1.70; In -2.38 0.06 -1.85; O 0.24 3.00 0.42; O -3.06 -0.34 0.11; O 1.03 -2.73 -1.06; Zn -0.59 2.93 -1.40; O 2.70 1.87 0.45", "H's_wavenumbers_cm⁻¹": [1501, 913, 701], "trapped_electrons'_Kohn–Sham_level_eV": {"r²SCAN": 0.29, "HSE06": -0.08, "DD-PBE0": -0.71, "HISS": -0.42, "HSE06, relaxed": -0.28}, "formation_energy_eV": {"r²SCAN": 5.03, "HSE06": 4.63, "DD-PBE0": 4.36, "HISS": 4.63, "HSE06, relaxed": 4.58}, "of_which_the_images'_correction_in_r²SCAN_eV": 0.04, "to_add_for_a_free_energy_eV": {"for its O, against 0.2 bar of O₂": {"100 °C": -0.39}, "for its H, against 0.05 bar of H₂": {"100 °C": 0.31}, "note": "Those two gases can't be in equilibrium together. In H₂, water sets a far lower potential for O, which wasn't calculated."}}], "level_(+1/−1)_from_the_conduction_edge_eV": {"r²SCAN": 1.19, "HSE06": 1.02, "DD-PBE0": 0.73, "HISS": 0.69, "HSE06, relaxed": 0.98}, "stable_charge_at_the_conduction_edge,_before_any_hop": {"r²SCAN": "+1", "HSE06": "+1", "DD-PBE0": "+1", "HISS": "+1", "HSE06, relaxed": "+1"}, "those_methods_agree_on_it": true, "formation_energy_of_this_site's_vacancy_with_no_H,_before_any_settling_elsewhere,_by_charge_eV": {"+2": {"r²SCAN": 2.8, "HSE06": 2.95, "DD-PBE0": 3.59, "HISS": 4.17, "HSE06, relaxed": 2.99}, "0": {"r²SCAN": 3.64, "HSE06": 3.51, "DD-PBE0": 3.56, "HISS": 4.21, "HSE06, relaxed": 3.47}}, "energy_of_filling_it_from_H₂,_for_each_H,_with_electrons_at_the_conduction_edge_eV": {"from charge 0 to +1": {"r²SCAN": -0.99, "HSE06": -0.92, "DD-PBE0": -0.66, "HISS": -0.97, "HSE06, relaxed": -0.86}, "from charge +2 to +1": {"r²SCAN": -0.16, "HSE06": -0.37, "DD-PBE0": -0.68, "HISS": -0.93, "HSE06, relaxed": -0.38}}, "notes": ["Adding this defect and undoing it lowered the cell by 1.41 eV in r²SCAN, so the search began again from the lower cell, in which the chosen O may have moved, and all values are counted from that.", "At charge −1, in r²SCAN, HSE06 and relaxed HSE06, the highest filled level lies over the conduction edge or within 0.3 eV of it, so in a larger cell the band may take its electrons.", "At charge −1, the film doesn't go back once the defect is undone, but in r²SCAN stays 0.06 eV over where it began."], "note_on_the_runs": "A run of rough relaxations has up to four, with the time of all and the steps of the longest.", "run_times": ["rough r²SCAN relaxations of a search, in our DFT code, 175 runs (145 atoms): 49 to 2,652 s each on 4 vCPUs (AMD EPYC, Intel Xeon).", "relaxations with a learned potential, and not DFT, 7 runs (145 atoms): 3 to 8 s each on one shared H100.", "r²SCAN relaxation and single point, in our DFT code, 7 runs (145 atoms): 102 to 589 s each on 8 vCPUs (AMD EPYC, Intel Xeon).", "single points in HSE06, DD-PBE0, HISS, with the search for lower states, in our DFT code, 3 runs (145 atoms): 41 to 70 s each on one H100.", "HSE06 relaxation and single point, in our DFT code, 3 runs (145 atoms): 34 to 50 s each on one H100.", "r²SCAN force constants by finite differences, in our DFT code, 3 runs (145 atoms): 109 to 757 s each on 8 vCPUs (AMD EPYC, Intel Xeon).", "the molecule O₂ in each method, in our DFT code (2 atoms): 559 s on 8 vCPUs (Intel Xeon).", "the molecule H₂ in each method, in our DFT code (2 atoms): 128 s on 8 vCPUs (AMD EPYC).", "single points in r²SCAN, HSE06, DD-PBE0, HISS, with the search for lower states, in our DFT code (145 atoms): 114 s on one H100.", "single points in HSE06, with the search for lower states, in our DFT code (145 atoms): 34 s on one H100."]}